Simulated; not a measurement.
{"formula": "SrMgF4", "space_group": "P2_1", "property": "relaxed structure and ground state", "method": {"name": "HSE06", "program": "VASP 6.6.1", "in_general": "The crystal is relaxed with density functional theory in VASP, a plane-wave PAW code, using HSE06, a hybrid functional with a quarter of exact exchange at short range, with spin. DFT starts from a learned potential's guess (PET-MAD or PET-OMat) where that lies near the starting structure, and from the starting structure too where the guess goes far. A few collinear magnetic orders are tried wherever a moment survives, and the relaxation keeps the starting symmetry unless such an order lowers it. All this is at 0 K, for perfectly ordered crystals, without zero-point energy, spin–orbit coupling, a Hubbard U or long-range dispersion forces. VASP gives the energies, forces and stresses, and our own optimiser moves the atoms and the cell, with the stress corrected for the finite cutoff."}, "values": {"volume_Å3_per_atom": 13.45, "density_g_per_cm3": 3.87, "formation_energy_eV_per_atom": -3.865, "magnetic_order": "none"}, "structure": {"cell": {"a": 7.565, "b": 16.932, "c": 7.824, "beta": 104.97}, "sites": [["Sr", "2a", 0.1584, 0, 0.1629], ["Sr", "2a", 0.147, 0.6698, 0.6606], ["Sr", "2a", 0.1677, 0.335, 0.6659], ["Sr", "2a", 0.1849, 0.6806, 0.1685], ["Sr", "2a", 0.2072, 0.0165, 0.681], ["Sr", "2a", 0.2272, 0.3537, 0.182], ["Mg", "2a", 0.3276, 0.8593, 0.4567], ["Mg", "2a", 0.3295, 0.8569, 0.9565], ["Mg", "2a", 0.3321, 0.1927, 0.9598], ["Mg", "2a", 0.3393, 0.1924, 0.4567], ["Mg", "2a", 0.3391, 0.5245, 0.4624], ["Mg", "2a", 0.3419, 0.5251, 0.959], ["F", "2a", 0.0921, 0.9193, 0.8745], ["F", "2a", 0.0978, 0.5846, 0.3859], ["F", "2a", 0.0997, 0.9239, 0.4252], ["F", "2a", 0.0999, 0.2577, 0.9248], ["F", "2a", 0.114, 0.2597, 0.3774], ["F", "2a", 0.1106, 0.5887, 0.9155], ["F", "2a", 0.1629, 0.765, 0.4289], ["F", "2a", 0.1715, 0.0998, 0.403], ["F", "2a", 0.1724, 0.4331, 0.9036], ["F", "2a", 0.1828, 0.0969, 0.9379], ["F", "2a", 0.2108, 0.4259, 0.4459], ["F", "2a", 0.2099, 0.7563, 0.9096], ["F", "2a", 0.2799, 0.1922, 0.6936], ["F", "2a", 0.2811, 0.8589, 0.1951], ["F", "2a", 0.3318, 0.547, 0.709], ["F", "2a", 0.3458, 0.5068, 0.2112], ["F", "2a", 0.3764, 0.8712, 0.7178], ["F", "2a", 0.3749, 0.2062, 0.2175], ["F", "2a", 0.4217, 0.9721, 0.4555], ["F", "2a", 0.4269, 0.9676, 0.0057], ["F", "2a", 0.4299, 0.3051, 0.9534], ["F", "2a", 0.4358, 0.6337, 0.447], ["F", "2a", 0.4511, 0.2985, 0.5203], ["F", "2a", 0.4499, 0.6306, 0.0346]], "relaxed_in": "HSE06", "starting_structure": "a measured one from the Crystallography Open Database", "before_relaxation": {"space_group": "P2_1", "cell": {"a": 7.493, "b": 16.925, "c": 7.825, "beta": 105.04}, "sites": [["Sr", "2a", 0.1619, 0, 0.1651], ["Sr", "2a", 0.1635, 0.6701, 0.6649], ["Sr", "2a", 0.1692, 0.3342, 0.6655], ["Sr", "2a", 0.1836, 0.6773, 0.1689], ["Sr", "2a", 0.2084, 0.0159, 0.6802], ["Sr", "2a", 0.2217, 0.3509, 0.1805], ["Mg", "2a", 0.329, 0.8571, 0.4579], ["Mg", "2a", 0.3296, 0.8553, 0.9568], ["Mg", "2a", 0.3317, 0.1908, 0.9597], ["Mg", "2a", 0.3367, 0.1904, 0.4568], ["Mg", "2a", 0.3366, 0.5228, 0.4621], ["Mg", "2a", 0.3408, 0.523, 0.9577], ["F", "2a", 0.0934, 0.9186, 0.8749], ["F", "2a", 0.0952, 0.5835, 0.3906], ["F", "2a", 0.0993, 0.922, 0.4246], ["F", "2a", 0.1006, 0.2561, 0.9221], ["F", "2a", 0.1079, 0.2565, 0.3804], ["F", "2a", 0.1103, 0.5874, 0.9095], ["F", "2a", 0.1631, 0.7637, 0.4274], ["F", "2a", 0.1717, 0.0972, 0.4035], ["F", "2a", 0.1715, 0.4314, 0.9036], ["F", "2a", 0.1778, 0.0958, 0.9344], ["F", "2a", 0.2035, 0.4248, 0.4416], ["F", "2a", 0.2036, 0.7564, 0.9114], ["F", "2a", 0.2838, 0.1893, 0.6962], ["F", "2a", 0.2872, 0.8586, 0.1963], ["F", "2a", 0.3337, 0.5418, 0.7102], ["F", "2a", 0.3437, 0.5101, 0.2099], ["F", "2a", 0.3753, 0.867, 0.719], ["F", "2a", 0.3776, 0.2042, 0.2174], ["F", "2a", 0.4252, 0.97, 0.4613], ["F", "2a", 0.4286, 0.966, 0.0008], ["F", "2a", 0.4302, 0.3029, 0.9537], ["F", "2a", 0.4351, 0.6329, 0.4534], ["F", "2a", 0.4467, 0.297, 0.5192], ["F", "2a", 0.4481, 0.6293, 0.0251]]}}, "measured": ["Measured at 298 K: a = 7.493 Å, b = 16.925 Å, c = 7.825 Å and β = 105.04° (Ishizawa et al., Acta Crystallographica C, 2001; COD 2012071). The relaxed volume is 1.0% larger. In the measured cell, the relaxed fractional coordinates put every atom within 0.13 Å of its measured place."], "notes_on_the_results": {"notes": ["Relaxed SrMgF₄: space group P2_1, 72 atoms in the primitive cell, 13.45 Å³ per atom, 3.87 g/cm³", "Neighbours: Sr1 and Sr3 have 9 F at 2.39 to 2.75 Å. Sr2 has 7 F at 2.39 to 2.61 Å [1 more F at 3.13 Å]. Sr4 has 10 F (7 at 2.44 to 2.63 and 3 at 3.04 to 3.17 Å) [1 more F at 3.75 Å]. Sr5 has 10 F at 2.47 to 3.27 Å [2 more F at 3.42 to 3.53 Å]. Sr6 has 10 F at 2.43 to 2.91 Å. Mg1, Mg2, Mg3, Mg4, Mg5 and Mg6 have 6 F at 1.92 to 2.05 Å [MgF₆ octahedron, angles 77 to 102°]. F1, F2, F3, F4, F5, F6, F7, F8 and F9 have 1 Mg at 1.99 to 2.04 Å and 3 Sr at 2.45 to 2.69 Å. F10 has 1 Mg at 1.96 Å and 3 Sr (1 at 2.45, 1 at 2.47 and 1 at 3.04 Å). F11 and F12 have 1 Mg at 1.92 Å and 2 Sr at 2.39 to 2.44 Å. F13 and F14 have 2 Mg at 1.98 to 2.02 Å (157 to 160° apart) and 2 Sr (1 at 2.55 and 1 at 3.02 to 3.10 Å). F15, F18, F22 and F24 have 2 Mg at 1.95 to 2.00 Å (138 to 158° apart) and 1 Sr at 2.48 to 2.72 Å. F16 has 2 Mg at 1.99 and 2.00 Å (162° apart) and 3 Sr (1 at 2.73, 1 at 3.17 and 1 at 3.27 Å). F17, F19, F20, F21 and F23 have 2 Mg at 1.93 to 2.05 Å (135 to 156° apart) and 2 Sr at 2.64 to 2.91 Å. The shortest Sr–Mg distance is 3.33 Å, Mg–Mg 3.69 Å and Sr–Sr 3.89 Å.", "Formation energy: −3.865 eV per atom, from fcc Sr (space group Fm-3m), hcp Mg (space group P6_3/mmc) and F₂ molecules.", "Magnetism: no moments.", "r²SCAN had relaxed the crystal to 13.16 Å³ per atom.", "Band gap (HSE06): no result, since the search for the band edges couldn't be completed."]}, "run_times": {"this_calculation": ["The learned potential PET-MAD, first guess at the structure, which DFT may not use (72 atoms): 14 s on 4 vCPUs (Intel Xeon).", "VASP, r²SCAN single point, 4 runs (72 atoms): from 5.0 min (2 k-points) to 22 min (20 k-points) on 16 vCPUs (AMD EPYC), summing to 59 min.", "The learned potential PET-OMat, finite-difference Hessian to precondition DFT's relaxation, 2 runs (72 atoms): 33 to 59 s each on 4 vCPUs.", "VASP, r²SCAN relaxation (72 atoms, 6 k-points, 5 steps): 41 min on 16 vCPUs (AMD EPYC).", "VASP, HSE06 relaxation (72 atoms, 2 k-points, 5 steps): 3.4 h on 32 vCPUs (AMD EPYC).", "VASP, r²SCAN single point with band energies (72 atoms, 12 k-points, bands at 47 k-points): 90 min on 16 vCPUs (AMD EPYC).", "Together these used 160 vCPU-hours."]}}